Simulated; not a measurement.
{"formula": "Cs2CoRhS4", "space_group": "Fddd", "property": "electric field gradients and quadrupole couplings", "method": {"name": "r²SCAN+rVV10", "program": "dft", "known_error": "In our tests on 74 crystals, none a known magnet or with a U, 83 quadrupole couplings lay typically 10% from the measured ones, but small ones can be far off, and in four salts with nearly degenerate d orbitals Fe's Mössbauer splittings were mostly 1.6 to 3 times too large."}, "notes": ["The gradients are for atoms at rest. Vzz is the tensor's principal value of largest size. A coupling is the size of eQVzz/h, for the isotope's tabulated quadrupole moment Q (Stone, IAEA, INDC(NDS)-0833, 2021).", "The gradients are those of the magnetic state, whose order, uneven filling of the orbitals or slight distortion can give a site a gradient or an asymmetry that the structure's symmetry forbids. Where it makes a site's atoms differ, the largest is given. An NQR line leaves out the hyperfine field of that order, which would split it.", "The remaining notes are on the crystal's structure and ground state.", "r²SCAN's large moments can open a gap in a chalcogenide or pnictide of Fe, Co or Ni that is really a metal, as FeSe is, though a real gap may also be over twice as wide.", "r²SCAN+rVV10 can choose the wrong magnetic order, or give one to a crystal that really has none."], "caution": "Some of these results are doubtful; see the notes after them.", "structure": {"origin_choice": 2, "cell": {"a": 5.513, "b": 13.747, "c": 23.647}, "sites": [["Cs", "16g", 0.125, 0.125, 0.4462], ["Co", "8a", 0.125, 0.125, 0.125], ["Rh", "8b", 0.125, 0.125, 0.625], ["S", "32h", 0.1168, 0.2851, 0.3227]], "relaxed_in": "r²SCAN+rVV10", "starting_structure": "a calculated one from the Alexandria database"}, "values": {"sites": {"Cs": {"Vzz_1e21_V_per_m2": 3.05, "asymmetry": 0.55, "isotope": "133Cs", "quadrupole_coupling_size_MHz": 0.253, "highest_NQR_line_MHz": 0.053}, "Co": {"Vzz_1e21_V_per_m2": -5.84, "asymmetry": 0.06, "Vzz_axis": "along a", "isotope": "59Co", "quadrupole_coupling_size_MHz": 59.3, "highest_NQR_line_MHz": 12.7}, "Rh": {"Vzz_1e21_V_per_m2": 0.124, "asymmetry": 0.11}, "S": {"Vzz_1e21_V_per_m2": 9.68, "asymmetry": 0.93, "isotope": "33S", "quadrupole_coupling_size_MHz": 16.2, "highest_NQR_line_MHz": 9.21}}}, "ground_state": {"method": "r²SCAN+rVV10", "program": "dft", "energy_above_hull_meV_per_atom": 95, "magnetic_order": "antiferromagnetic"}, "notes_on_the_results": {"notes": ["By Löwdin's projections, Co's d orbitals hold 7.54 electrons, and dxy + dx²−y² − (dxz + dyz)/2 − dz² is −0.15, with z along the axis of Vzz. These counts move charge from anions to cations, so they compare only between sites with like neighbours, and to about 0.03 electron. A positive imbalance makes Vzz more positive, but uneven p orbitals, which aren't counted, often outweigh it.", "Where the asymmetry is near 1, Vzz's sign and axis say little."]}, "run_times": {"this_property": ["r²SCAN+rVV10 single point with electric field gradients (32 atoms, 40 k-points, spin-polarised): 3.5 min on 16 vCPUs (Intel Xeon).", "r²SCAN+rVV10 single point (32 atoms, 40 k-points, spin-polarised): 2.0 min on 16 vCPUs (Intel Xeon).", "Together these used 88 vCPU-minutes."]}}